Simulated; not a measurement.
{"formula": "Ni(N2H5)2(SO4)2", "space_group": "P-1", "property": "electronic permittivity and Born charges", "method": {"name": "HSE06 perturbation theory, with the ions held, on the structure from r²SCAN+U+rVV10 (U = 2.4 eV on Ni), in its magnetic order", "program": "dft", "known_error": "In our tests of HSE06 on 15 magnetic insulators, beside four in which it gave no value or didn't finish, the electronic permittivity was typically 6% from the measured one, and no crystal's mean error was much over 10%, except in two compounds of Eu, whose values were 20 and 51% too high, but no tested crystal was molecular or hydrogen-bonded or was made of layers or chains."}, "notes": ["The indices and the reflectance, at normal incidence, hold well below the gap and above the vibrations, and the polarisability is by Clausius and Mossotti's relation. A single permittivity is a mean over directions, and the single index and the reflectance follow from the mean electronic permittivity. The principal indices are listed lowest first, and the birefringence is their spread.", "Tensors have x along a and y in the plane of a and b, and a Born tensor is that of the atom at its site's listed position, with a row for each direction of the field. An element's sites are numbered in the structure's order.", "The structure's stability wasn't tested in HSE06.", "The remaining notes are on the crystal's structure and ground state.", "In our tests on oxides of divalent Mn or Ni, the gap in r²SCAN with a U was mostly too narrow, by up to 1.8 eV.", "r²SCAN+U+rVV10 can choose the wrong magnetic order, or give one to a crystal that really has none."], "values": {"electronic_permittivity": 2.59, "refractive_index": 1.61, "principal_refractive_indices": [1.601, 1.603, 1.621], "birefringence": 0.02, "reflectance_below_the_gap": 0.054, "electronic_polarisability_Å3_per_formula_unit": 17.1, "electronic_permittivity_tensor": [[2.61, 0.01, 0.02], [0.01, 2.57, 0.01], [0.02, 0.01, 2.58]], "born_charges_e": [{"site": "Ni", "mean": 2.04, "tensor": [[2.42, -0.06, 0.01], [0, 1.85, -0.04], [0.06, 0.29, 1.86]]}, {"site": "N1", "mean": -0.44, "tensor": [[-0.37, -0.2, 0], [-0.2, -0.3, 0.1], [0.02, 0.02, -0.67]]}, {"site": "N2", "mean": -0.45, "tensor": [[-0.24, -0.18, -0.11], [-0.22, -0.45, 0], [-0.01, 0.03, -0.64]]}, {"site": "H1", "mean": 0.44, "tensor": [[0.5, 0.09, 0.07], [0.14, 0.52, -0.01], [0.01, -0.02, 0.3]]}, {"site": "H2", "mean": 0.38, "tensor": [[0.29, 0.06, 0.02], [0.05, 0.25, -0.03], [0.04, 0.09, 0.6]]}, {"site": "H3", "mean": 0.56, "tensor": [[0.49, 0.32, 0.09], [0.31, 0.83, 0.29], [0.07, 0.18, 0.36]]}, {"site": "H4", "mean": 0.59, "tensor": [[0.23, 0.05, -0.02], [0.04, 0.23, -0.09], [-0.09, -0.2, 1.3]]}, {"site": "H5", "mean": 0.48, "tensor": [[0.56, 0.11, -0.03], [0.11, 0.56, -0.01], [-0.05, 0, 0.32]]}, {"site": "S", "mean": 3.58, "tensor": [[3.82, 0.08, 0.1], [0.05, 3.38, 0.23], [-0.07, 0.07, 3.54]]}, {"site": "O1", "mean": -1.61, "tensor": [[-2.3, -0.05, 0.67], [-0.09, -1.27, -0.15], [0.61, -0.16, -1.27]]}, {"site": "O2", "mean": -1.59, "tensor": [[-1.1, 0.05, 0.07], [0.09, -1.86, -0.52], [0.16, -0.51, -1.81]]}, {"site": "O3", "mean": -1.44, "tensor": [[-1.06, -0.08, -0.04], [-0.03, -1.79, 0.42], [-0.02, 0.49, -1.48]]}, {"site": "O4", "mean": -1.51, "tensor": [[-2.01, -0.22, -0.82], [-0.26, -1.02, -0.19], [-0.71, -0.14, -1.48]]}]}, "structure": {"cell": {"a": 5.234, "b": 5.774, "c": 7.217, "alpha": 89.65, "beta": 105.53, "gamma": 99.59}, "sites": [["Ni", "1a", 0, 0, 0], ["N", "2i", 0.0721, 0.8394, 0.2624], ["N", "2i", 0.2286, 0.6535, 0.2815], ["H", "2i", 0.1093, 0.2366, 0.7182], ["H", "2i", 0.1668, 0.951, 0.3788], ["H", "2i", 0.1166, 0.5112, 0.1932], ["H", "2i", 0.2766, 0.6019, 0.4238], ["H", "2i", 0.402, 0.7144, 0.2437], ["S", "2i", 0.3667, 0.7608, 0.7884], ["O", "2i", 0.1487, 0.7374, 0.8903], ["O", "2i", 0.3143, 0.5457, 0.6632], ["O", "2i", 0.359, 0.97, 0.6713], ["O", "2i", 0.3709, 0.226, 0.0658]], "relaxed_in": "r²SCAN+U+rVV10 (U = 2.4 eV on Ni)", "starting_structure": "a measured one from the Crystallography Open Database"}, "ground_state": {"method": "r²SCAN+U+rVV10", "program": "dft", "energy_above_hull_meV_per_atom": 85, "magnetic_order": "antiferromagnetic"}, "run_times": {"this_property": ["HSE06 single point (50 atoms, 8 k-points, spin-polarised): 19 s on 16 vCPUs (AMD EPYC).", "HSE06 DFPT permittivity and Born charges with their ground state (50 atoms, 8 k-points, further k-points of its own for the field's response, spin-polarised): 3.7 min on 32 vCPUs (AMD EPYC).", "Together these used 2.1 vCPU-hours."]}}